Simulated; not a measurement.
{"formula": "MnS", "space_group": "Fm-3m", "property": "the band gap in LAK, TASK, mTASK or HLE17, semilocal stand-ins for a hybrid", "method": {"name": "a meta-GGA made for gaps, starting from the crystal as relaxed in r²SCAN", "program": "VASP 6.6.1", "settings": {"functional": "TASK"}, "run_in": "TASK", "in_general": "Each meta-GGA is self-consistent on the ground state's structure and magnetic order, without spin–orbit coupling. Against measured gaps, our mean signed errors for s–p semiconductors and for insulators over 4.5 eV were: TASK +0.1 and −0.5 eV, mTASK +0.4 and +0.5, LAK −0.2 and −2.4, HLE17 −0.3 and −1.7, and r²SCAN −0.6 and −2.5. All were low for oxides with empty d shells, and TASK averaged −0.7 in oxides and fluorides. VASP gives the levels, and our own scripts find the band edges. Any check in GPAW calls Libxc through a wrapper of our own for LAK and HLE17, and makes some of its PAW files afresh."}, "values": {"band_gap_in_TASK_in_eV": 2.64, "excess_of_the_least_direct_gap_over_the_band_gap_in_TASK_in_eV": 0.42}, "structure": {"cell": {"a": 5.169}, "sites": [["Mn", "4a", 0, 0, 0], ["S", "4b", 0.5, 0.5, 0.5]], "relaxed_in": "r²SCAN", "starting_structure": "a measured one from the Crystallography Open Database"}, "notes_on_the_results": {"notes": ["Band gap in TASK, by VASP, on the structure and in the magnetic order that r²SCAN gave: 2.64 eV, indirect. The least direct gap is 3.05 eV. That is in the zone of the magnetic cell, which is twice as large as the crystal's primitive cell and folds its bands.", "Band gap in r²SCAN itself, by our DFT code in the ground state: 1.71 eV, indirect.", "Moments within atomic spheres in TASK: Mn 4.47 μB (r²SCAN has 4.30)."]}, "run_times": {"this_calculation": ["VASP, TASK ground state and band-edge search, including its r²SCAN start (4 atoms, 196 k-points, spin-polarised): 5.1 min on 16 vCPUs (AMD EPYC)."]}}